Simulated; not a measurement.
{"formula": "C11H4F3NS", "space_group": "P-1", "property": "spin–orbit splittings at the band edges", "method": {"name": "r²SCAN with spin–orbit coupling", "program": "dft", "known_error": "In our tests on 11 semiconductors with no atom heavier than tellurium, r²SCAN's split-off energies were typically 5% under the measured ones (in Carrier and Wei, arXiv:cond-mat/0403409), while its gaps are usually too narrow, and its spin splittings have had only one test against measurement (Sakano et al., arXiv:1205.3005)."}, "notes": ["The bands, and so the gap, were made self-consistent with spin–orbit coupling, with no atom moved.", "The crystal has an inversion, which with time reversal keeps every level twofold, so no band's spins are split.", "Coordinates of k are in the reciprocal axes of the conventional cell.", "The remaining notes are on the crystal's structure and ground state.", "In a crystal of molecules, the gap in r²SCAN+rVV10 was typically 35 to 45% narrower than by G₀W₀ in our tests."], "values": {"r²SCAN_gap_without_the_coupling_eV": 3.5, "r²SCAN_gap_with_the_coupling_eV": 3.5, "valence_top_at": "zone-boundary point k = (0.5, −0.5, 0.5)", "conduction_bottom_at": "near k = (0.04, 0.23, −0.54)", "valence_spin_splitting_meV": 0, "valence_spin_splitting_coefficient_α_eV_Å": 0, "conduction_spin_splitting_meV": 0, "conduction_spin_splitting_coefficient_α_eV_Å": 0}, "structure": {"cell": {"a": 7.099, "b": 7.868, "c": 9.125, "alpha": 101.14, "beta": 97.84, "gamma": 114.17}, "sites": [["C", "2i", 0.1801, 0.1323, 0.2484], ["C", "2i", 0.1923, 0.2098, 0.4013], ["C", "2i", 0.2099, 0.2455, 0.1449], ["C", "2i", 0.2358, 0.4704, 0.7405], ["C", "2i", 0.2335, 0.404, 0.4517], ["C", "2i", 0.2508, 0.5168, 0.6017], ["C", "2i", 0.2501, 0.4385, 0.1921], ["C", "2i", 0.2605, 0.5151, 0.3451], ["C", "2i", 0.2811, 0.7641, 0.8669], ["C", "2i", 0.2874, 0.7077, 0.6041], ["C", "2i", 0.3034, 0.8341, 0.7396], ["H", "2i", 0.147, -0.0182, 0.2088], ["H", "2i", 0.1708, 0.122, 0.4813], ["H", "2i", 0.2012, 0.1827, 0.026], ["H", "2i", 0.2703, 0.5245, 0.1106], ["N", "2i", 0.2494, 0.5876, 0.8686], ["S", "2i", 0.3054, 0.7532, 0.4276], ["F", "2i", 0.2042, 0.2928, 0.7471], ["F", "2i", 0.2907, 0.8799, 0.9985], ["F", "2i", 0.3368, 0.0157, 0.7469]], "relaxed_in": "r²SCAN+rVV10", "starting_structure": "a measured one from the Crystallography Open Database"}, "ground_state": {"method": "r²SCAN+rVV10", "program": "dft", "energy_above_hull_meV_per_atom": 290, "magnetic_order": "none"}, "notes_on_the_results": {"notes": ["Without the coupling, neither edge is a threefold level that lies clear of the other bands, so no split-off energy is given."]}, "run_times": {"this_property": ["r²SCAN single point, 2 runs (40 atoms): 8 s (36 k-points) and 13 s (100 k-points) on 16 vCPUs (AMD EPYC).", "r²SCAN single point with band energies, 3 runs (40 atoms, 36 k-points): from 11 s (bands at 30 k-points) to 21 s (bands at 93 k-points) on 16 vCPUs (AMD EPYC), summing to 46 s.", "r²SCAN+SOC single point with band energies (40 atoms, 36 k-points, with a search for the band edges over many further k-points): 23 s on 16 vCPUs (AMD EPYC).", "Together these used 24 vCPU-minutes."]}}